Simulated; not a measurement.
{"reaction": "TeCl(OH) → TeCl + OH", "what": "Loss of OH from chloro(hydroxo)tellurium as a radical, in the gas", "ligands": {"OH": "hydroxo"}, "about": "Each species is calculated as one uncharged molecule in vacuum, in its lowest form found, whatever its form in a real solid, liquid or vapour. Molecules are chosen to fill series, and some have never been made.", "series": ["Loss of OH from MCl(OH) as a radical, in the gas", "Loss of X from TeClX as a radical, in the gas", "Loss of OH from Te(OH)Z as a radical, in the gas"], "method": {"program": "The DFT code, in Gaussian basis sets, with all electrons and scalar relativity (X2C).", "structures": "Shapes, conformers and spins were searched with the learned potential OrbMol-v2. The lowest few of each spin were then relaxed in PBE0-D3(BJ), which also gave the harmonic vibrations. That used x2c-TZVPPall on C and H, and the energies' basis on other atoms.", "energies": "Single points on those structures, each with a search for lower electronic states, in x2c-TZVPPall (quadruple zeta from K on) with added diffuse functions, and with no counterpoise correction. Open shells are unrestricted, and so is a singlet where that lowers it. Each species has the spin that is lowest in ωB97M-V, which is the main method. ωB97M(2) is a double hybrid.", "CCSD(T)": "On restricted Hartree–Fock orbitals, in x2c-TZVPPall, plus MP2's change on going to x2c-QZVPPall with added diffuse functions. Hf to Hg instead have cc-pwCVTZ-PP and cc-pwCVQZ-PP, with core potentials. The valence is correlated, with any shells just under it, and the rest is frozen. It isn't extrapolated to a complete basis.", "thermal_terms": "An ideal gas at 1 bar, of rigid rotors with PBE0-D3(BJ)'s unscaled harmonic vibrations. The entropy of modes under about 100 cm⁻¹ is damped by Grimme's formula. Only one conformer counts, so entropies and free energies of floppy molecules are rough. All the methods share these terms, and the spin–orbit shift.", "charges_and_bond_orders": "Intrinsic charges and spin populations come from the DFT code's own form of intrinsic atomic orbitals, and bond orders are Wiberg–Mayer indices in similar orbitals.", "spin_orbit_coupling": "Its shift is that of self-consistent two-component PBE0, in a triple-zeta basis with spin–orbit core potentials on heavy atoms. A light degenerate radical has its first-order lowering instead, and a free F, Cl or Br atom has its hydride's shift plus that lowering (an atom's from the DFT code's built-in PBE atom)."}, "check_against_measurements": "This reaction counts as unchecked, as the check had too few cases like it. On 36 measured main-group bond enthalpies (nearly all to H, halogens or alkyls, and none of them to Ga or In), ωB97M-V is off by a mean of 10 kJ/mol (3.1%), and passes the marks that were set beforehand.", "check_of_the_search": "Of 139 random reactions that were searched again, with 2.5 times the effort and other random starts, 0 of 263 species and 2 of 32 saddles came out over 4 kJ/mol lower. The largest fall in a barrier was 41 kJ/mol (13%). The reaction enthalpies moved by a mean of 0.1 kJ/mol (0.04%). That leaves out 1 whose repeat hadn't ended.", "doubts": ["TeCl has a degenerate ground state, whose spin–orbit lowering (about 22 kJ/mol to first order) is treated only roughly, and may be missed in part or wholly. Every method shares that error."], "products_less_reactants": {"enthalpy_at_298_K_kJ_per_mol": {"ωB97M-V": 262.1, "PBE0-D3(BJ)": 259.2, "r²SCAN-D4": 260.5, "ωB97M(2)": 271.3, "CCSD(T)": 264.1}, "agreement": "The 5 values agree on its sign. They span 12 kJ/mol, or 5% of ωB97M-V's.", "its_parts_kJ_per_mol": {"ωB97M-V electronic energy": 296.5, "spin–orbit shift": -25.5, "PBE0-D3(BJ) zero-point energy": -14.0, "heating to 298 K": 5.2}, "PBE0-D3(BJ)_entropy_at_298_K_J_per_mol_K": 128, "ωB97M-V_Gibbs_energy_at_1_bar_kJ_per_mol": {"298 K": 224, "500 K": 198, "700 K": 172}, "D3(BJ)_dispersion's_part_of_PBE0's_value_kJ_per_mol": 3.7}, "the_broken_bond_in_PBE0-D3(BJ)": {"ligand": "OH", "distances_Å": {"Te–O": 1.942}, "bond_order": 0.86, "relaxed_force_constant_N_per_m": 348, "ligand's_intrinsic_charge_e": -0.4, "ligand's_Bader_charge_e": -0.53, "electronic_energy_to_part_the_unrelaxed_fragments_kJ_per_mol": 294, "their_relaxation_afterwards_kJ_per_mol": {"the rest": 0, "the ligand": 0}}, "ceilings_on_the_rate": {"method": "A rough ceiling, as no path was searched: the equilibrium constant, times the rate at which the two products would rejoin if every collision of hard spheres 5 Å across did so, and at most kT/h. A barrier to rejoining, a change of spin or the need to line up makes the real rate lower, perhaps by powers of ten. It's the forward rate alone, in the high-pressure limit, so a small molecule at a reactor's pressure can be far slower, and a surface far faster. The rates aren't checked against measurements, and an error of 10 kJ/mol changes one 8-fold at 300 °C. The methods share their entropies, whose error can be tenfold too, and isn't in the spread.", "200 °C": {"log10_of_the_rate_per_s": {"ωB97M-V": -12.2, "PBE0-D3(BJ)": -11.9, "r²SCAN-D4": -12.0, "ωB97M(2)": -13.2, "CCSD(T)": -12.4}, "spread_across_methods_in_powers_of_ten": 1.3, "in_ωB97M-V": {"set_by": "the products' parting", "ΔH_kJ_per_mol": 263, "log10_of_the_prefactor_of_exp(−ΔH/RT)_per_s": 16.8}}, "300 °C": {"log10_of_the_rate_per_s": {"ωB97M-V": -7.2, "PBE0-D3(BJ)": -6.9, "r²SCAN-D4": -7.0, "ωB97M(2)": -8.0, "CCSD(T)": -7.4}, "spread_across_methods_in_powers_of_ten": 1.1, "in_ωB97M-V": {"set_by": "the products' parting", "ΔH_kJ_per_mol": 262, "log10_of_the_prefactor_of_exp(−ΔH/RT)_per_s": 16.7}}, "400 °C": {"log10_of_the_rate_per_s": {"ωB97M-V": -3.7, "PBE0-D3(BJ)": -3.4, "r²SCAN-D4": -3.5, "ωB97M(2)": -4.4, "CCSD(T)": -3.8}, "spread_across_methods_in_powers_of_ten": 0.9, "in_ωB97M-V": {"set_by": "the products' parting", "ΔH_kJ_per_mol": 262, "log10_of_the_prefactor_of_exp(−ΔH/RT)_per_s": 16.7}}}, "species": [{"species": "TeCl(OH)", "name": "chloro(hydroxo)tellurium", "formula": "HClOTe", "spin": "singlet", "starts_relaxed": {"by the learned potential": 24, "by DFT, until clearly higher": 3}, "in_PBE0-D3(BJ)": {"bonds_to_the_centre": [{"ligand": "Cl", "count": 1, "distances_Å": {"Te–Cl": 2.33}, "bond_order": 0.88, "relaxed_force_constant_N_per_m": 229, "ligand's_intrinsic_charge_e": -0.33}, {"ligand": "OH", "count": 1, "distances_Å": {"Te–O": 1.942}, "bond_order": 0.86, "relaxed_force_constant_N_per_m": 348, "ligand's_intrinsic_charge_e": -0.4}], "angles_degrees": {"Cl–Te–O": [99]}, "centre's_charge_e": {"intrinsic": 0.73, "Bader": 1.01}, "dipole_moment_D": 2.04, "highest_filled_level_eV": -6.46, "orbital_gap_eV": 4.2, "zero_point_energy_kJ_per_mol": 38.9, "entropy_at_298_K_J_per_mol_K": 308, "strongest_harmonic_infrared_bands_[cm⁻¹,km/mol]": [[374, 24], [431, 105], [641, 70], [1023, 55], [3865, 115]], "atoms_Å": "Te 0.000 0.000 0.000; Cl 1.449 -1.671 0.734; O -1.377 -1.130 -0.773; H -1.128 -1.361 -1.673"}}, {"species": "TeCl", "name": "tellurium monochloride", "formula": "ClTe", "spin": "doublet", "⟨S²⟩_in_ωB97M-V": 0.753, "starts_relaxed": {"by the learned potential": 8, "by DFT, until clearly higher": 1}, "in_PBE0-D3(BJ)": {"bonds_to_the_centre": [{"ligand": "Cl", "count": 1, "distances_Å": {"Te–Cl": 2.31}, "bond_order": 1.04, "relaxed_force_constant_N_per_m": 254, "ligand's_intrinsic_charge_e": -0.27}], "centre's_charge_e": {"intrinsic": 0.27, "Bader": 0.44}, "centre's_intrinsic_spin_population": 0.92, "dipole_moment_D": 1.35, "highest_filled_level_eV": -6.43, "orbital_gap_eV": 2.1, "zero_point_energy_kJ_per_mol": 2.4, "entropy_at_298_K_J_per_mol_K": 253, "strongest_harmonic_infrared_bands_[cm⁻¹,km/mol]": [[394, 27]], "atoms_Å": "Te 0.000 0.000 0.000; Cl -0.025 -2.109 0.943"}}, {"species": "OH", "name": "hydroxyl radical", "formula": "HO", "smiles": "[OH]", "spin": "doublet", "⟨S²⟩_in_ωB97M-V": 0.753}], "run_times": ["search over shapes, conformers and spins, with the learned potential OrbMol-v2, 3 runs (2 to 4 atoms): 8 to 16 s each on 4 vCPUs (AMD EPYC, Intel Xeon).", "PBE0-D3(BJ) relaxations and vibrations, in the DFT code, 3 runs (2 to 4 atoms): 5 to 158 s each on 4 vCPUs (AMD EPYC, Intel Xeon).", "single points in four functionals, with PBE0's charges and bond orders, in the DFT code, 3 runs (2 to 4 atoms): 8 to 65 s each on 4 vCPUs (AMD EPYC).", "PBE0 single points without and with spin–orbit coupling, in the DFT code, 3 runs (2 to 4 atoms): 4 to 13 s each on 4 vCPUs (AMD EPYC).", "CCSD(T) in a triple-zeta basis, and MP2 in a quadruple-zeta one, in the DFT code (4 atoms): 9 s on 8 vCPUs (AMD EPYC).", "CCSD(T) in a triple-zeta basis, and MP2 in a quadruple-zeta one, in the DFT code, 2 runs (2 atoms): 3 to 16 s each on 4 vCPUs (AMD EPYC).", "PBE0-D3(BJ) single points of the two unrelaxed fragments, in the DFT code (2 atoms): 10 s on 4 vCPUs (AMD EPYC)."]}